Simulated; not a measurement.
{"formula": "Na2PbHf3O8", "space_group": "R3m", "property": "refractive index and optical absorption", "method": {"name": "r²SCAN by independent particles, moved to HSE06's gap, without excitons, local fields, phonons or spin–orbit coupling", "program": "dft", "known_error": "In our tests on 54 crystals with direct gaps over 1.2 eV, it missed the refractive index measured below the gap by 3% on average, while Abbe numbers were about a quarter too high, and absorption near the edge was often only half the measured."}, "notes": ["If p, d or f levels of Pb form a band edge, spin–orbit coupling mixes them, which can brighten a weak or forbidden transition, though not one that parity forbids.", "The onsets share the error of HSE06's gap. In our tests on 56 compounds of Tl, Pb or Bi, HSE06 without spin–orbit coupling missed the measured gap by 0.5 eV on average, and was usually too wide.", "Coordinates of k are in the reciprocal axes of the conventional cell.", "The remaining notes are on the crystal's structure and ground state.", "The gap in r²SCAN is typically 20 to 30% too narrow, by our tests.", "With spin–orbit coupling a gap in r²SCAN is usually too narrow, so it needn't be nearer the real one than the gap without."], "caution": "Some of these results are doubtful; see the notes after them.", "structure": {"cell": {"a": 6.437, "c": 17.432}, "sites": [["Na", "3a", 0, 0, 0], ["Na", "3a", 0, 0, 0.3799], ["Pb", "3a", 0, 0, 0.6211], ["Hf", "9b", 0.169, 0.831, 0.8314], ["O", "3a", 0, 0, 0.2304], ["O", "3a", 0, 0, 0.7755], ["O", "9b", 0.1489, 0.8511, 0.1043], ["O", "9b", 0.1827, 0.8173, 0.5631]], "relaxed_in": "r²SCAN", "starting_structure": "a calculated one from the Alexandria database"}, "values": {"refractive_index_at_long_wavelengths": 1.94, "electronic_permittivity": 3.75, "refractive_index_at_589_nm": 1.98, "refractive_index_at_589_nm_by_polarisation": {"across c": 2.02, "along c": 1.9}, "birefringence_at_long_wavelengths": 0.108, "birefringence_at_589_nm": 0.115, "abbe_number": 31, "onset_of_direct_absorption_at_1_per_μm_eV": 5.04, "onset_above_band_gap_eV": 0.45, "onset_of_direct_absorption_at_10_per_μm_eV": 5.24, "direct_absorption_at_589_nm_per_μm": 0, "efficiency_of_an_ideal_solar_cell_0.5_μm_thick_by_direct_absorption_percent": 0.0}, "ground_state": {"method": "r²SCAN", "program": "dft", "energy_above_hull_meV_per_atom": 85, "magnetic_order": "none"}, "notes_on_the_results": {"notes": ["Every transition is moved up by 0.85 eV, which makes the least direct gap 4.91 eV, as in HSE06. The band gap in HSE06 is 4.59 eV, and without phonons nothing is absorbed between the two.", "The transition across r²SCAN's least direct gap, at the zone-boundary point k = (0, 0, 1.5), is weak: its Kane energy 2|p|²/m is 0.02 eV, as a mean over polarisations (0.03 across c and 0.00 along c). That is summed over the 2 transitions within about 0.03 eV of the lowest. The first transition at that point whose mean Kane energy is 1 eV or more lies 0.33 eV higher.", "The polarisations' onsets lie close together: their spread, from where one reaches 1 per μm to where all do, is 0.01 eV.", "Up to 12 eV, the mean ε₂, smoothed by 0.1 eV, has peaks of 2.6 at 5.6 eV, 6.0 at 6.9 eV and 5.6 at 7.9 eV.", "Spin–orbit coupling, which is left out, narrows the least direct gap by 0.45 eV, and may move the onsets by as much."]}, "run_times": {"this_property": ["HSE06 single point with band energies (14 atoms, 3×3×3 k-mesh, bands at 4 k-points): 40 s on 16 vCPUs (Intel Xeon).", "r²SCAN single point with independent-particle optics (14 atoms, 108 k-points, 139 bands, k·p interpolation between the k-points): 95 s on 4 vCPUs (Intel Xeon).", "r²SCAN single point with independent-particle optics (14 atoms, 108 k-points, 1 k-point for the optics, 41 empty bands): 35 s on 4 vCPUs (Intel Xeon).", "Together these used 19 vCPU-minutes."]}}